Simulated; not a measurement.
{"formula": "Tb2Sn2O7", "space_group": "Fd-3m", "property": "refractive index and optical absorption", "method": {"name": "r²SCAN by independent particles, moved to HSE06's gap, without excitons, local fields, phonons or spin–orbit coupling", "program": "our DFT code"}, "notes": ["The 4f electrons of Tb are held in the core, so every transition from or to them is missing, and the real crystal can absorb light below these onsets.", "The remaining notes are on the crystal's structure and ground state.", "Tb is calculated as trivalent, with its 4f electrons held in the core, so their moment and levels are left out. Its PAW file is pslibrary's, regenerated with an added f projector that was set by agreement with VASP.", "Tb's filled 4f level can really lie above the anions' bands, and narrow the gap greatly.", "The gap in r²SCAN is usually too narrow, unless a real 4f level lies inside it.", "The ground state's values with spin–orbit coupling are our DFT code's without it, plus the changes that VASP finds in r²SCAN, since our DFT code can't add it with our PAW files that hold 4f electrons in the core."], "values": {"refractive_index_at_long_wavelengths": 1.95, "electronic_permittivity": 3.79, "refractive_index_at_589_nm": 1.98, "abbe_number": 43, "onset_of_direct_absorption_at_1_per_μm_eV": 5.14, "onset_above_band_gap_eV": 0.6, "onset_of_direct_absorption_at_10_per_μm_eV": 5.76, "direct_absorption_at_589_nm_per_μm": 0, "efficiency_of_an_ideal_solar_cell_0.5_μm_thick_by_direct_absorption_percent": 0.0}, "structure": {"origin_choice": 2, "cell": {"a": 10.417}, "sites": [["Tb", "16c", 0, 0, 0], ["Sn", "16d", 0.5, 0.5, 0.5], ["O", "8a", 0.125, 0.125, 0.125], ["O", "48f", 0.4128, 0.125, 0.125]], "relaxed_in": "r²SCAN", "starting_structure": "a calculated one from the Materials Project"}, "ground_state": {"method": "r²SCAN", "program": "our DFT code", "energy_above_hull_meV_per_atom": 0, "magnetic_order_without_4f_moments": "none"}, "notes_on_the_results": {"notes": ["Every transition is moved up by 0.93 eV, which makes the least direct gap 4.54 eV, as in HSE06. That is also its band gap.", "The transition across r²SCAN's least direct gap, at Γ, is forbidden or nearly so: its Kane energy 2|p|²/m is under 0.01 eV. The first transition at that point whose mean Kane energy is 1 eV or more lies 0.60 eV higher.", "Direct absorption that is under 1 per μm, but can still matter in a thick piece, begins at the least direct gap of 4.54 eV.", "Up to 12 eV, the mean ε₂, smoothed, has peaks of 2.2 at 6.5 eV, 6.1 at 8.6 eV, 4.4 at 9.8 eV and 4.3 at 11.5 eV.", "The onsets share the error of HSE06's gap. In our tests on crystals other than halides to which it gave 4 to 6 eV, HSE06 missed 14 measured band gaps by 0.4 eV on average, nearly always too narrow, and 28 edges of absorption by as much, either way."], "on_the_method": {"known_error": "We have no test with 4f electrons held in the core, and in our tests on 54 other crystals with direct gaps over 1.2 eV, it missed the refractive index measured below the gap by 3% on average."}}, "run_times": {"this_property": ["Our DFT code, HSE06 single point with band energies (22 atoms, 16 k-points, bands at 2 k-points): 27 s on 16 vCPUs (AMD EPYC 9R45).", "Our DFT code, r²SCAN single point with independent-particle optics, 2 runs (22 atoms, 4×4×4 k-mesh): 16 s (1 k-point for the optics, 57 empty bands) and 3.2 min (83 empty bands) on 4 vCPUs (AMD EPYC).", "Together these used 21 vCPU-minutes."]}}